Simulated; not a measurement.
{"formula": "BiGaSnO5", "space_group": "C2/c", "property": "Mössbauer parameters", "of": {"nucleus": "119Sn"}, "method": {"name": "r²SCAN", "program": "dft", "known_error": "In our tests its isomer shifts missed 27 measured ones by 0.12 mm/s on average, and its splittings were typically a quarter off, and too large for tin(II)."}, "notes": ["The parameters are for atoms at rest. Velocities are for the γ ray of 23.87 keV. The splitting has the sign of eQVzz, for the excited level's tabulated quadrupole moment Q of −132 mb (Stone, IAEA, INDC(NDS)-0833, 2021).", "The isomer shift is against CaSnO₃ or SnO₂, from the density at the nucleus by a straight line that is fitted to the measured shifts of 27 sites. How well it ranks similar crystals hasn't been tested.", "Spin–orbit coupling is left out, which can move the gradients at and beside Bi and Sn. In our tests it moved some heavy elements' by next to nothing, and Bi's in Bi₂Se₃ by over half.", "The remaining notes are on the crystal's structure and ground state.", "With spin–orbit coupling a gap in r²SCAN is usually too narrow, so it needn't be nearer the real one than the gap without."], "structure": {"cell": {"a": 6.805, "b": 9.292, "c": 7.356, "beta": 113.64}, "sites": [["Bi", "4e", 0, 0.3271, 0.25], ["Ga", "4e", 0, 0.6787, 0.25], ["Sn", "4a", 0, 0, 0], ["O", "4e", 0, 0.086, 0.25], ["O", "8f", 0.111, 0.2085, 0.6067], ["O", "8f", 0.1865, 0.4462, 0.9302]], "relaxed_in": "r²SCAN", "starting_structure": "a calculated one from the Alexandria database"}, "values": {"sites": {"Sn": {"isomer_shift_mm_per_s": 0.07, "quadrupole_splitting_mm_per_s": -0.89, "Vzz_1e21_V_per_m2": 10.5, "asymmetry": 0.34, "Vzz_axis": "at 82° to its shortest bond (to O)"}}}, "ground_state": {"method": "r²SCAN", "program": "dft", "energy_above_hull_meV_per_atom": 61, "magnetic_order": "none"}, "notes_on_the_results": {"notes": ["By Löwdin's projections, Sn's valence shell holds 0.81 s and 1.46 p electrons, of which the p orbital along the axis of Vzz holds 0.47 electrons, and the two across it 0.49 each on average. These counts move charge from anions to cations, so they compare only between sites with like neighbours, and to about 0.03 electron. In our tests an imbalance of under 0.2 electron followed the gradient poorly. In a few test crystals an s electron was worth about +3.6 mm/s of shift, and a p electron −0.4.", "The remaining notes are on the crystal's structure and ground state.", "Without spin–orbit coupling, a wide gap in r²SCAN of an oxide of Bi is typically within about 10% of the measured edge of absorption."]}, "run_times": {"this_property": ["r²SCAN single point with electric field gradients (16 atoms, 175 k-points): 9 s on 16 vCPUs (AMD EPYC).", "r²SCAN single point (16 atoms, 175 k-points): 9 s on 16 vCPUs (AMD EPYC).", "Together these used 4.8 vCPU-minutes."]}}